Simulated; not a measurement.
{"formula": "ScCoRuAl", "space_group": "F-43m", "property": "orbital make-up of the electronic states", "method": {"name": "r²SCAN, with Löwdin's projections of the states", "program": "our DFT code", "known_error": "In our tests on 61 crystals, our DFT code and VASP agreed within 0.05 eV on a centre and 1 point on a share nine times in ten, but another choice of orbitals often changes a share by 10 to 60% of itself, and typically moves a centre by 0.1 eV, or by 0.3 for an early metal's d and 0.7 for a metal's p."}, "notes": ["Our DFT code projects the states on free atoms' orbitals, made orthogonal by Löwdin's method, and our own script averages over energy, so counts and shares are approximate.", "A shell's centre is the mean energy of the middle 80% of its filled states, over all its element's atoms, and its marks are the means around their 10% and 90% points. Its count includes its share of the bonds, so a formally empty shell has one too.", "Energies are from the Fermi level, and states are counted down to −12 eV, or −17 for Sc 3d and Al 3p. A shell may have gaps between its marks, so its centre is a mean and needn't be a level. Weight in a distant band can pull a mark far out, and the centre too.", "Densities of states are of both spins, and are converged to about 5%, except beside narrow peaks and in dips. Those at the Fermi level are averaged over about 0.1 eV, so beside a steep edge they take in its tail.", "The rest of the states lies in shells that aren't named, such as most elements' outer s, or in no orbital, as between the atoms. Most metals' empty p shells aren't projected on, so their neighbours' counts and shares take in part of that weight.", "The d shell of Sc is wide enough to take in part of the neighbours' states, so its weight in the filled states and at the Fermi level can be too high.", "The remaining notes are on the crystal's structure and ground state.", "r²SCAN puts the magnetic metals Cr, Fe and Co too low in energy beside many of their compounds, so one that has been made can seem unstable, most of all where that element is among its competing phases.", "r²SCAN can give a metal moments that are too large, or that the real one lacks, and can choose the wrong order."], "structure": {"cell": {"a": 6.097}, "sites": [["Sc", "4a", 0, 0, 0], ["Co", "4c", 0.25, 0.25, 0.25], ["Ru", "4d", 0.75, 0.75, 0.75], ["Al", "4b", 0.5, 0.5, 0.5]], "relaxed_in": "r²SCAN", "starting_structure": "a calculated one from the Open Quantum Materials Database"}, "values": {"filled_shells": {"Sc 3d": {"electrons_per_atom": 1.9, "centre_eV": -2.15, "lower_mark_eV": -4.8, "upper_mark_eV": -0.4}, "Co 3d": {"electrons_per_atom": 7.9, "centre_eV": -1.42, "lower_mark_eV": -2.9, "upper_mark_eV": -0.5}, "Ru 4d": {"electrons_per_atom": 7.6, "centre_eV": -1.9, "lower_mark_eV": -3.7, "upper_mark_eV": -0.6}, "Al 3p": {"electrons_per_atom": 2.3, "centre_eV": -2.94, "lower_mark_eV": -4.8, "upper_mark_eV": -0.7}}, "states_at_the_fermi_level_per_eV_per_atom": 0.92, "mean_states_per_eV_per_atom_in_ranges_from_the_fermi_level": {"−1.5 to 0 eV": 1.58, "−0.3 to 0 eV": 1.04, "0 to 0.3 eV": 0.66, "0 to 1.5 eV": 0.43}, "shares_at_the_fermi_level_percent": {"Co 3d": 27, "Ru 4d": 23, "Al 3p": 19, "Sc 3d": 18, "the rest": 14}, "states_at_the_fermi_level_per_eV_per_atom_of_its_element": {"Sc 3d": 0.65, "Co 3d": 0.98, "Ru 4d": 0.85, "Al 3p": 0.71}}, "ground_state": {"method": "r²SCAN", "program": "our DFT code", "energy_above_hull_meV_per_atom": 54, "magnetic_order": "antiferromagnetic"}, "notes_on_the_results": {"notes": ["Within 1.5 eV of the Fermi level the density of states, per eV and atom and averaged over about 0.1 eV, is highest (2.39) at −1.10 eV. It stays above half of that from −1.48 to −0.43 eV. Within 1.5 eV of the Fermi level it is lowest (0.033) at +0.80 eV."]}, "run_times": {"this_property": ["Our DFT code, r²SCAN single point with density of states, 2 runs (8 atoms, 10×10×10 k-mesh, 18×18×18 k-mesh for the density of states, spin-polarised): 65 to 68 s each on 16 vCPUs (AMD EPYC)."]}}